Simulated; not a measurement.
{"formula": "SrLaNi4", "space_group": "F-43m", "property": "relaxed structure and formation energy", "method": {"name": "r²SCAN", "program": "dft", "known_error": "On alloys and other crystals with few anions or none in our tests, it missed measured formation enthalpies by 0.05 eV per atom and volumes by 1.5% on average. Its competing phases and elements may have used any of our builds. Put on one zero, their energies agreed within 0.13 meV per atom in nine of ten, but about one magnetic run in fifty ended in another state."}, "notes": ["A learned potential took the relaxation's first steps, and DFT finished it. No distortion of lower symmetry was looked for, except any that an order of spins or orbitals brings, so the crystal may be unstable against one.", "The hull is built from a list of measured and predicted phases of these elements, in the same method. Most of those were relaxed by a learned potential and then loosely by DFT, which in a few left the potential's cell as it was.", "In our tests the cohesive energies of 22 transition metals missed by 0.4 eV per atom on average, and a compound carries its elements' errors in proportion.", "The states at the Fermi level are averaged over about 0.1 eV.", "Our list of phases has no other structure of this formula, so none was compared."], "structure": {"cell": {"a": 7.318}, "sites": [["Sr", "4a", 0, 0, 0], ["La", "4c", 0.25, 0.25, 0.25], ["Ni", "16e", 0.6248, 0.6248, 0.6248]], "relaxed_in": "r²SCAN", "before_relaxation": {"source": "a calculated one from the Alexandria database", "space_group": "F-43m", "cell": {"a": 7.392}, "sites": [["Sr", "4a", 0, 0, 0], ["La", "4c", 0.25, 0.25, 0.25], ["Ni", "16e", 0.6247, 0.6247, 0.6247]]}}, "values": {"formation_energy_eV_per_atom": -0.083, "energy_above_hull_meV_per_atom": 124, "cohesive_energy_eV_per_atom": 4.14, "band_gap_eV": 0.0, "states_at_fermi_level_per_eV_per_atom": 0.87, "unenhanced_sommerfeld_coefficient_mJ_per_K2_per_mol_of_atoms": 2.04, "density_g_per_cm3": 7.82, "volume_Å3_per_atom": 16.33, "magnetic_order": "none", "dimensions_of_bonding": 3, "is_polar": false, "nearest_neighbours_Å": {"Ni–Ni": 2.58, "La–Ni": 3.03, "Sr–Ni": 3.03}, "neighbours": {"Sr": "12 Ni at 3.03 Å and 4 La at 3.17 Å", "La": "12 Ni at 3.03 Å and 4 Sr at 3.17 Å", "Ni": "6 Ni (3 at 2.58 and 3 at 2.59 Å), 3 La at 3.03 Å and 3 Sr at 3.03 Å [icosahedron]"}, "lowest_mixture_of_other_formulas": [{"formula": "La5Ni19", "space_group": "R-3m", "share_of_atoms": 0.667, "formation_energy_eV_per_atom": -0.252, "structure_is_by_analogy": true}, {"formula": "LaNi5", "space_group": "P6/mmm", "share_of_atoms": 0.167, "formation_energy_eV_per_atom": -0.235, "structure_is_from": "the Materials Project"}, {"formula": "Sr", "share_of_atoms": 0.167}], "energy_above_that_mixture_meV_per_atom": 124}, "notes_on_the_results": {"notes": ["The formation energy is relative to fcc Sr (ferromagnetic in r²SCAN, unlike the real metal; the moments lower that metal by about 8 meV per Sr atom), double hcp La and ferromagnetic fcc Ni.", "The relaxed crystal is itself among the listed phases, one built by analogy with a form of LaMgNi₄.", "No lower state came from starting with parallel or opposed spins. The first, coarse run had moments, which died in the relaxation."]}, "run_times": {"relaxation_and_ground_state": ["The learned potential PET-OMat, first guess at the structure, which DFT may not use (6 atoms): 10 s on 4 vCPUs (Intel Xeon).", "r²SCAN single point, 17 runs: from 4 s (6 atoms, 432 k-points, light settings) to 23 s (12 atoms, 256 k-points, spin-polarised, light settings) on 4 vCPUs (Intel Xeon), summing to 3.5 min.", "r²SCAN single point, 2 runs (12 atoms, 216 k-points, spin-polarised, light settings): 10 to 11 s each on 16 vCPUs.", "r²SCAN relaxation, 2 runs (6 atoms, 7×7×7 k-mesh, spin-polarised, 4 steps): 11 to 14 s each on 4 vCPUs.", "r²SCAN single point with band energies (6 atoms, 432 k-points, bands at 96 k-points): 19 s on 4 vCPUs (Intel Xeon).", "Together these used 23 vCPU-minutes."]}}